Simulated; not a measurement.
{"formula": "MgNbF6", "space_group": "C2/m", "property": "electronic permittivity and Born charges", "method": {"name": "HSE06 perturbation theory, with the ions held, on the structure from r²SCAN, in its magnetic order", "program": "dft", "known_error": "In our tests of HSE06 on 15 magnetic insulators, beside four in which it gave no value or didn't finish, the electronic permittivity was typically 6% from the measured one, and no crystal's mean error was much over 10%, except in two compounds of Eu, whose values were 20 and 51% too high, but no tested crystal had a moment on a 4d or 5d metal."}, "notes": ["The indices and the reflectance, at normal incidence, hold well below the gap and above the vibrations, and the polarisability is by Clausius and Mossotti's relation. A single permittivity is a mean over directions, and the single index and the reflectance follow from the mean electronic permittivity. The principal indices are listed lowest first, and the birefringence is their spread.", "Tensors have x along a and y in the plane of a and b, and a Born tensor is that of the atom at its site's listed position, with a row for each direction of the field. An element's sites are numbered in the structure's order.", "The structure's stability wasn't tested in HSE06.", "The remaining notes are on the crystal's structure and ground state.", "r²SCAN can choose the wrong magnetic order, or give one to a crystal that really has none."], "caution": "Some of these results are doubtful; see the notes after them.", "values": {"electronic_permittivity": 2.05, "refractive_index": 1.43, "principal_refractive_indices": [1.428, 1.435, 1.438], "birefringence": 0.01, "reflectance_below_the_gap": 0.032, "electronic_polarisability_Å3_per_formula_unit": 7.18, "electronic_permittivity_tensor": [[2.04, 0, 0], [0, 2.07, 0], [0, 0, 2.06]], "born_charges_e": [{"site": "Mg", "mean": 2.4, "tensor": [[2.36, 0, -0.22], [0, 2.47, 0], [0.24, 0, 2.38]]}, {"site": "Nb", "mean": 4.35, "tensor": [[4.06, 0, 0.1], [0, 4.55, 0], [-0.14, 0, 4.44]]}, {"site": "F1", "mean": -1.12, "tensor": [[-1.34, 0, -0.71], [0, -0.67, 0], [-0.72, 0, -1.33]]}, {"site": "F2", "mean": -1.13, "tensor": [[-0.93, 0.54, 0.39], [0.5, -1.42, -0.54], [0.33, -0.55, -1.04]]}]}, "structure": {"cell": {"a": 9.07, "b": 5.698, "c": 5.331, "beta": 122.88}, "sites": [["Mg", "2a", 0, 0, 0], ["Nb", "2d", 0, 0.5, 0.5], ["F", "4i", 0.252, 0, 0.1492], ["F", "8j", 0.0427, 0.2465, 0.2945]], "relaxed_in": "r²SCAN", "starting_structure": "a calculated one, made by putting other elements into a structure from the Materials Project or the Crystallography Open Database and relaxing it with the learned potential PET-OMat"}, "ground_state": {"method": "r²SCAN", "program": "dft", "energy_above_hull_meV_per_atom": 11, "magnetic_order": "ferromagnetic", "kind_of_order_is_decided_in_this_method": false}, "notes_on_the_results": {"notes": ["Where the gap without exact exchange is narrow or closed, as it is here, HSE06's electronic permittivity can be far off.", "The remaining notes are on the crystal's structure and ground state.", "The crystal's relaxation began in space group Fm-3m with 8 atoms in the primitive cell, and didn't keep that symmetry.", "The magnetic order is undecided, since the lowest states are too close to rank with confidence.", "Without a U, the gap in r²SCAN of a compound with moments on an open d shell can be several times too narrow."]}, "run_times": {"this_property": ["HSE06 single point (8 atoms, 4×4×4 k-mesh, spin-polarised): 22 s on 16 vCPUs (AMD EPYC).", "HSE06 DFPT permittivity and Born charges with their ground state (8 atoms, 4×4×4 k-mesh, further k-points of its own for the field's response, spin-polarised): 3.5 min on 16 vCPUs (AMD EPYC).", "Together these used 62 vCPU-minutes."]}}